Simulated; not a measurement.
{"formula": "Mg13Ir", "space_group": "C2/m", "property": "Bader charges", "method": {"name": "r²SCAN, with Bader's analysis of the density", "program": "our DFT code", "known_error": "In our tests on over 100 crystals, our DFT code's and VASP's mean charges of an element differed by 0.01 e in the median, and by about 0.3 e at most, in perchlorates, where our DFT code's match a calculation with all the electrons."}, "notes": ["Sites are numbered by element in the order of the structure's list, and are given only where an element's atoms differ by 0.05 e or more.", "A Bader charge is not an oxidation state: in a salt it's usually smaller, and in an alloy it also counts how the atoms share the space.", "Our own script averages the atoms' charges, and gives any maximum of the density on a bond between two like atoms of a non-metal or metalloid to those atoms.", "Electrons between the atoms, as in an electride, count as an atom's unless the density has a maximum there.", "The values leave out spin–orbit coupling."], "structure": {"cell": {"a": 12.269, "b": 8.689, "c": 5.637, "beta": 101.72}, "sites": [["Mg", "2a", 0, 0, 0], ["Mg", "4i", 0.2169, 0, 0.3746], ["Mg", "4i", 0.3866, 0, 0.0789], ["Mg", "8j", 0.0755, 0.2855, 0.3153], ["Mg", "8j", 0.1714, 0.1715, 0.8034], ["Ir", "2c", 0, 0, 0.5]], "relaxed_in": "r²SCAN", "starting_structure": "a calculated one, made by putting other elements into a structure from the Materials Project or the Crystallography Open Database and relaxing it with the learned potential PET-OMat"}, "values": {"mean_charges_e": {"Mg": 0.67, "Ir": -7.88}, "charges_of_unlike_sites_e": {"Mg1": 1.32, "Mg2": 1.04, "Mg3": -1.75, "Mg4": 1.08, "Mg5": 1.12}, "mean_basin_volumes_Å3": {"Mg": 15.7, "Ir": 82.0}, "electrons_outside_the_atoms_per_formula_unit": 0.81}, "ground_state": {"method": "r²SCAN", "program": "our DFT code", "energy_above_hull_meV_per_atom": 6, "magnetic_order": "none"}, "notes_on_the_results": {"notes": ["The density has maxima away from the nuclei, whose 0.81 electrons per formula unit belong to no atom.", "The basins leave out 3% of the cell, where the density is under 0.001 electrons per bohr³ or belongs to no atom."]}, "run_times": {"this_property": ["Our DFT code, r²SCAN single point with Bader charges (14 atoms, 320 k-points): 24 s on 16 vCPUs (AMD EPYC)."]}}